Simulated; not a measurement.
{"formula": "NaB3O5", "space_group": "P2_1/c", "property": "relaxed structure and ground state", "method": {"name": "PBE0", "program": "dft", "in_general": "The crystal is relaxed with density functional theory in a plane-wave PAW code, using PBE0, a hybrid functional with a quarter of exact exchange, with spin. DFT starts from a learned potential's guess (PET-MAD or PET-OMat) where that lies near the starting structure, and from the starting structure too where the guess goes far. A few collinear magnetic orders are tried wherever a moment survives, and the relaxation keeps the starting symmetry unless such an order lowers it. All this is at 0 K, for perfectly ordered crystals, without zero-point energy, spin–orbit coupling, a Hubbard U or long-range dispersion forces. Here r²SCAN relaxes each crystal first and searches its magnetic orders. PBE0 then relaxes it again on a coarser k-mesh, and its energy is corrected to the usual mesh by the change that r²SCAN shows between the two. In HSE06, where we tested it, that leaves an error of about 2 meV per atom in an insulator, and up to 20 in a metal. Where both functionals give a crystal no moments and a gap of over 0.15 eV, and r²SCAN shows that the coarser mesh displaces its structure, that is corrected in the same way."}, "structure": {"cell": {"a": 9.1, "b": 11.043, "c": 12.1, "beta": 90.97}, "sites": [["Na", "4e", 0.0611, 0.1646, 0.2145], ["Na", "4e", 0.3897, 0.0887, 0.0789], ["Na", "4e", 0.4049, 0.6318, 0.0647], ["B", "4e", 0.0112, 0.2227, 0.9191], ["B", "4e", 0.1463, 0.605, 0.4639], ["B", "4e", 0.2046, 0.6208, 0.664], ["B", "4e", 0.2469, 0.1578, 0.4635], ["B", "4e", 0.274, 0.1154, 0.6752], ["B", "4e", 0.2853, 0.54, 0.8462], ["B", "4e", 0.3209, 0.5435, 0.3124], ["B", "4e", 0.3538, 0.1682, 0.8595], ["B", "4e", 0.36, 0.7403, 0.7889], ["O", "4e", 0.0221, 0.6772, 0.4772], ["O", "4e", 0.0625, 0.681, 0.6719], ["O", "4e", 0.1133, 0.1904, 0.4036], ["O", "4e", 0.1762, 0.5758, 0.358], ["O", "4e", 0.2195, 0.5211, 0.7457], ["O", "4e", 0.2226, 0.1619, 0.5803], ["O", "4e", 0.226, 0.5693, 0.554], ["O", "4e", 0.2989, 0.5034, 0.1974], ["O", "4e", 0.3033, 0.0395, 0.4298], ["O", "4e", 0.2984, 0.2014, 0.7577], ["O", "4e", 0.3184, 0.7136, 0.6839], ["O", "4e", 0.3475, 0.6534, 0.8705], ["O", "4e", 0.3655, 0.2498, 0.4426], ["O", "4e", 0.3929, 0.0509, 0.8794], ["O", "4e", 0.4166, 0.6497, 0.3167]], "relaxed_in": "PBE0", "starting_structure": "a measured one from the Crystallography Open Database", "before_relaxation": {"space_group": "P2_1/c", "cell": {"a": 8.99, "b": 11.033, "c": 12.107, "beta": 90.5}, "sites": [["Na", "4e", 0.0594, 0.161, 0.2141], ["Na", "4e", 0.3858, 0.0949, 0.0805], ["Na", "4e", 0.3992, 0.63, 0.0638], ["B", "4e", 0.0154, 0.2197, 0.9165], ["B", "4e", 0.1452, 0.6018, 0.4649], ["B", "4e", 0.2049, 0.6195, 0.6643], ["B", "4e", 0.2488, 0.1577, 0.4641], ["B", "4e", 0.2773, 0.1189, 0.6741], ["B", "4e", 0.286, 0.5403, 0.8471], ["B", "4e", 0.3214, 0.5399, 0.3115], ["B", "4e", 0.3603, 0.1726, 0.8572], ["B", "4e", 0.3601, 0.7412, 0.7882], ["O", "4e", 0.0177, 0.6729, 0.4795], ["O", "4e", 0.0598, 0.6797, 0.6742], ["O", "4e", 0.1157, 0.1913, 0.4008], ["O", "4e", 0.1735, 0.5718, 0.3593], ["O", "4e", 0.221, 0.5198, 0.7472], ["O", "4e", 0.2231, 0.1664, 0.5803], ["O", "4e", 0.2273, 0.5677, 0.5546], ["O", "4e", 0.2973, 0.5009, 0.1969], ["O", "4e", 0.3031, 0.0365, 0.4326], ["O", "4e", 0.3084, 0.2056, 0.7545], ["O", "4e", 0.3193, 0.7147, 0.6837], ["O", "4e", 0.3477, 0.6555, 0.8709], ["O", "4e", 0.3723, 0.2457, 0.4408], ["O", "4e", 0.3953, 0.0541, 0.8796], ["O", "4e", 0.4169, 0.6472, 0.3163]]}}, "values": {"volume_Å3_per_atom": 11.26, "density_g_per_cm3": 2.22, "formation_energy_eV_per_atom": -2.49, "band_gap_eV": 7.8, "least_direct_gap_eV": 7.8, "magnetic_order": "none"}, "measured": ["The calculation began from the structure of COD 2107353 (Krogh-Moe, Acta Crystallographica Section B, 1972)."], "notes_on_the_results": {"notes": ["Relaxed NaB₃O₅: space group P2_1/c, 108 atoms in the primitive cell, 11.26 Å³ per atom, 2.22 g/cm³", "Neighbours: Na1 has 7 O at 2.35 to 2.92 Å. Na2 has 6 O at 2.25 to 2.84 Å [1 more O at 3.15 Å]. Na3 has 6 O at 2.36 to 2.84 Å [1 more O at 3.06 Å]. B1, B2, B5, B6, B8 and B9 have 3 O at 1.33 to 1.40 Å. B3, B4 and B7 have 4 O at 1.43 to 1.51 Å. O1, O2, O3, O4, O7, O8, O11, O12 and O15 have 2 B at 1.35 to 1.48 Å (119 to 133° apart) and 1 Na at 2.25 to 2.52 Å. O5 has 2 B at 1.36 and 1.48 Å (121° apart) and 2 Na at 2.53 and 2.84 Å. O6 and O10 have 2 B at 1.33 to 1.43 Å (121 to 141° apart) and 1 Na at 2.66 to 2.92 Å. O9 and O14 have 2 B at 1.35 to 1.47 Å (118 to 139° apart) and 2 Na at 2.45 to 2.84 Å. O13 has 2 B at 1.36 and 1.51 Å (122° apart) and 2 Na at 2.44 and 2.47 Å. The shortest Na–B distance is 2.81 Å and Na–Na 3.41 Å.", "Formation energy: −2.490 eV per atom, from bcc Na (space group Im-3m), α-rhombohedral B (space group R-3m) and O₂ molecules.", "Magnetism: no moments.", "r²SCAN had relaxed the crystal to 11.05 Å³ per atom.", "Band gap (PBE0): 7.80 eV, direct, at Γ. On this structure r²SCAN's gap is 5.86 eV, and direct."]}, "run_times": {"this_calculation": ["The learned potential PET-MAD, first guess at the structure, which DFT may not use (108 atoms): 37 s on 4 vCPUs (Intel Xeon).", "r²SCAN single point, 4 runs (108 atoms): from 28 s (4 k-points) to 2.5 min (12 k-points, spin-polarised) on 16 vCPUs, summing to 4.3 min.", "r²SCAN relaxation (108 atoms, 12 k-points, 8 steps): 85 s on 16 vCPUs (AMD EPYC).", "PBE0 relaxation (108 atoms, 4 k-points, 8 steps): 3.4 min on 32 vCPUs (AMD EPYC).", "r²SCAN single point with band energies, 2 runs (108 atoms, 12 k-points): 17 s (bands at 6 k-points) and 3.0 min (bands at 56 k-points) on 16 vCPUs.", "PBE0 single point (108 atoms, 4 k-points): 33 s on 32 vCPUs (AMD EPYC).", "Together these used 4.5 vCPU-hours."]}}